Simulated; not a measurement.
{"formula": "ZnCr3(SO4)6", "space_group": "R3", "property": "plasma frequency and Fermi velocity", "method": {"name": "r²SCAN+U (U = 1 eV on Cr)", "program": "The DFT code and BoltzTraP2 26.3.1", "known_error": "In our tests on 28 metals, its plasma frequencies missed the measured ones by 13% in the median and were mostly too high, most of all in the magnets Fe and FeSn, at 1.7 and 2.6 times the measured."}, "notes": ["BoltzTraP2 interpolated the bands from 294 irreducible k-points. The sums over the Fermi surface are at 300 K, without spin–orbit coupling. The plasma frequency is Drude's, unscreened. All electrons are taken to have one mean free path λ, which isn't calculated. Correlations that make electrons heavier are left out.", "These figures depend on the U, and this method can leave a real Mott insulator metallic.", "These are the figures of the magnetic order that is given, and can change much with that order.", "The remaining notes are on the crystal's structure and ground state.", "r²SCAN+U can choose the wrong magnetic order, or give one to a crystal that really has none."], "caution": "Some of these results are doubtful; see the notes after them.", "values": {"plasma_frequency_eV": 0.21, "rms_fermi_velocity_1e5_m_per_s": 0.38, "resistivity_times_mean_free_path_1e-16_ohm_m2": 489, "lowest_plasma_frequency_eV": 0.19, "highest_plasma_frequency_eV": 0.24, "resistivity_times_mean_free_path_along_best_axis_1e-16_ohm_m2": 436, "resistivity_times_mean_free_path_along_worst_axis_1e-16_ohm_m2": 521, "spin_polarisation_of_current_percent": 100}, "structure": {"cell": {"a": 8.155, "c": 22.097}, "sites": [["Zn", "3a", 0, 0, -0.0019], ["Cr", "3a", 0, 0, 0.2072], ["Cr", "3a", 0, 0, 0.4946], ["Cr", "3a", 0, 0, 0.7007], ["S", "9b", 0.0009, 0.7098, 0.1006], ["S", "9b", 0.0529, 0.3779, 0.2681], ["O", "9b", 0.047, 0.8315, 0.4438], ["O", "9b", 0.0854, 0.8602, 0.7505], ["O", "9b", 0.0869, 0.8526, 0.0536], ["O", "9b", 0.1421, 0.6874, 0.825], ["O", "9b", 0.1478, 0.4611, 0.2101], ["O", "9b", 0.1619, 0.4669, 0.9302], ["O", "9b", 0.1853, 0.4255, 0.6138], ["O", "9b", 0.1992, 0.4441, 0.317]], "relaxed_in": "r²SCAN+U (U = 1 eV on Cr)", "starting_structure": "a calculated one from the Materials Project"}, "ground_state": {"method": "r²SCAN+U", "program": "dft", "energy_above_hull_meV_per_atom": 18, "magnetic_order": "ferromagnetic"}, "notes_on_the_results": {"notes": ["The plasma frequency is 0.19 eV in the ab plane and 0.24 along c, with a root mean square of 0.21.", "The resistivity times λ is 521 × 10⁻¹⁶ Ω m² in the ab plane and 436 along c, with a harmonic mean of 489.", "The mean plasma frequency is 0.21 eV for the majority spin and 0.00 eV for the minority spin, which add in squares. In these sums the two spins have 0.14 and 0.00 states per eV and atom. With one relaxation time, the current's spin polarisation is 100%, in favour of the majority spin.", "A plasma frequency under 0.2 eV may be mostly the k-mesh's noise.", "The remaining notes are on the crystal's structure and ground state.", "The ground state's Fermi level lies about 0.1 eV below a gap of about 2.7 eV, with 1 hole between them for every 34 atoms. A functional without exact exchange, or a high symmetry, can spread out a carrier that the real crystal traps.", "The crystal comes out as a metal with its U, which suits insulators: a U favours moments, and an order of charges or orbitals that would open a gap can be missed."]}, "run_times": {"this_property": ["r²SCAN+U single point with band energies, 5 runs (34 atoms, 6×6×6 k-mesh, spin-polarised): from 99 s (bands at 40 k-points) to 6.3 min (bands at 320 k-points) on 16 vCPUs (AMD EPYC), summing to 18 min.", "BoltzTraP2, band interpolation and Boltzmann transport, 3 runs (34 atoms, 9 bands): from 3 s (294 irreducible k-points) to 5 s (40 irreducible k-points) on 4 vCPUs, summing to 12 s.", "Together these used 4.8 vCPU-hours."]}}